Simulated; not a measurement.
{"formula": "V2O5", "space_group": "Pmmn", "property": "point defect", "of": {"defect": "Nb on V's site"}, "method": {"name": "r²SCAN+rVV10 supercell at one k-point, searched from several starting structures in PBEsol, relaxed in VASP, given its energies by single points in our DFT code, corrected for its size, and set against HSE06's band edges", "program": "VASP 6.6.1 for the supercells' structures, with our DFT code for their energies, our DFT code for the band edges and the permittivity, and pydefect 0.10.1 for the correction", "known_error": "This sort of defect wasn't checked systematically, but donors' levels deeper than 0.1 eV were 0.4 eV from measured ones on average, and anion vacancies' 0.6 eV; formation energies were 0.5 eV off for Schottky and Frenkel pairs, nearly all in halides, and a like calculation of neutral oxygen vacancies was 0.8 eV off. All those tests but the oxygen vacancies' had VASP's energies for the supercells, and not our DFT code's. The cells weren't relaxed again in our DFT code, which would usually change the energies only slightly."}, "notes": ["Charges from +4 to −2 were calculated, in a supercell of 112 atoms whose images lie 11.0 Å apart. There, at one mean-value k-point, away from Γ, VASP relaxed 20 defect structures with PBEsol, and then, with r²SCAN+rVV10, the best at each charge that the defect held. A relaxation stops, often at its first step in the second functional, once it is predicted to gain under 4 meV more in the first or 8 meV in the second, and that gain is counted. One that runs out of steps may have up to 50 meV left. The size correction (after Kumagai and Oba) uses a static permittivity of 5 to 27 by axis.", "Where Nb has a partly filled d or f shell, its levels are less sure, since r²SCAN misplaces such a shell.", "An electron that might trap itself beside it wasn't sought. Only the nearest neighbours are listed, so longer bonds may be left out. In such a compound of V, HSE06's gap may be too wide as well as too narrow, and the levels' depths err with it. The edges' error also passes into the formation energies of charged states, and of those with a shallow or localised carrier.", "The remaining notes are on the crystal's structure and ground state.", "A real form can lie above another if it is made at high pressure or temperature. DFT can also misrank two forms, as r²SCAN puts rutile above anatase, and hcp Co above bcc.", "In our tests on thirteen oxides of pentavalent V, the gap in r²SCAN was from 13% narrower than the measured one to 30% wider, and more often wider."], "caution": "Some of these results are doubtful; see the notes after them.", "values": {"host_band_gap_eV": 3.26, "stable_charges": null, "transition_levels": [{"charges": "+3/+2", "above_valence_band_eV": null, "below_conduction_band_eV": null}, {"charges": "+2/0", "above_valence_band_eV": null, "below_conduction_band_eV": null}], "formation_energy_with_fermi_level_at_valence_band_top_eV": {"+3": null, "+2": null, "0": 0.72}, "formation_energy_with_fermi_level_in_mid_gap_eV": 0.72, "growth_for_these_energies": {"favours_the_defect": "most", "chemical_potentials_from_elements_at_0_K_eV": {"Nb": -7.69, "V": -5.98}, "in_equilibrium_with": ["solid V₃O₇ from the Materials Project", "solid NbVO₅ from the Materials Project"]}, "unpaired_electrons": {"+3": null, "+2": 0, "0": 0}}, "structure": {"origin_choice": 2, "cell": {"a": 3.535, "b": 11.563, "c": 4.222}, "sites": [["V", "4e", 0.25, 0.1018, 0.1119], ["O", "2a", 0.25, 0.25, 0.0065], ["O", "4e", 0.25, 0.1032, 0.4852], ["O", "4e", 0.25, 0.5687, 0.9962]], "relaxed_in": "r²SCAN+rVV10", "starting_structure": "a measured one from the Crystallography Open Database"}, "ground_state": {"method": "r²SCAN+rVV10", "program": "our DFT code", "energy_above_hull_meV_per_atom": 13, "magnetic_order": "none"}, "notes_on_the_results": {"notes": ["Aligned by the mean electrostatic potential, HSE06's valence-band top lies 0.66 eV below r²SCAN+rVV10's, and its conduction-band bottom 0.59 eV above r²SCAN+rVV10's, whose gap is 2.01 eV with the supercell's settings. Unless it is said below, a deep level stays put while those edges move, so its depth changes by that edge's shift.", "The formation energies and levels are from single points in our DFT code with r²SCAN+rVV10, at the same k-point, on the structures that VASP relaxed: the perfect cell's and the defect's at charges of +4, +3, +2 and 0, and also as the trapped hole distorts it. The elements' energies are our DFT code's too, as the chemical potentials are. The structures, the spins, the orbitals that decide which states count and the relaxation that follows a capture are VASP's. So are r²SCAN's own gap and band edges above.", "At a charge of 0, it has 5 O at 1.76 to 2.15 Å, where V had 5 O at 1.58 to 2.03 Å. At a charge of +3, with one unpaired electron and 91% of the atoms' spin on two O, it has 5 O at 1.84 to 2.11 Å, where V had 5 O at 1.58 to 2.03 Å (of which 1 O is now 2.26 Å away), and lies 1.0 Å off the site, and one O atom has moved 1.1 Å off its site.", "The closed shell at a charge of +2 came out unstable beside a stable open one, from whose structure it wasn't started. So a lower form or spin of it may have been missed, and its energy and levels aren't settled.", "These numbers aren't settled, and are only for information. With the Fermi level at the valence-band top, the formation energy came out at −0.95 eV at a charge of +2.", "With the Fermi level at the valence-band top, the formation energy is 0.14 eV at a charge of +1. By these runs that charge is never stable.", "O₂ is taken as no richer than at 1000 K and 1 bar, and all else is at 0 K. With the Fermi level near enough to the valence-band top its energy is below zero, so it would form until it had pushed the Fermi level back.", "With two or more holes, this defect may have a lower structure than the search found, since the atoms around it can then bond or move in more ways than were tried. So the values that this is likeliest to change aren't given, and the others are for the structures that were found.", "The remaining notes are on the crystal's structure and ground state.", "The crystal's relaxation began in space group Pmn2_1 with 14 atoms in the primitive cell, and ended within 0.03 Å of the higher symmetry of space group Pmmn.", "The crystal lies 13 meV per atom above another structure of this formula, one from our own calculations in space group P4/n."]}, "run_times": {"this_property": ["Our DFT code, r²SCAN single point, 2 runs (14 atoms): 6 s (48 k-points) and 9 s (224 k-points) on 4 vCPUs (AMD EPYC).", "Our DFT code, r²SCAN single point with band energies (14 atoms, 48 k-points, bands at 97 k-points): 7 s on 16 vCPUs (AMD EPYC).", "Our DFT code, r²SCAN single point with band energies, 3 runs (14 atoms): from 8 s (48 k-points, bands at 31 k-points) to 9 s (120 k-points, bands at 4 k-points) on 4 vCPUs (AMD EPYC), summing to 25 s.", "Our DFT code, HSE06 single point with band energies (14 atoms, 64 k-points, bands at 3 k-points): 49 s on 16 vCPUs (AMD EPYC).", "Our DFT code, r²SCAN DFPT Γ-point phonons, permittivity and Born charges with their ground state (14 atoms, 100 k-points, further k-points of its own for the field's response): 31 s on 16 vCPUs (AMD EPYC).", "pydefect, finite-size charge corrections, 32 runs: 2 to 13 s each on 4 vCPUs, summing to 2.1 min.", "Our DFT code, r²SCAN+rVV10 single point, 6 runs (112 atoms, 1 k-point): from 28 s to 4.0 min (spin-polarised, charged cell) on 4 vCPUs (Intel Xeon), summing to 12 min.", "Our DFT code, r²SCAN+rVV10 single point with band energies, 2 runs (14 atoms, 120 k-points): 12 s (bands at 4 k-points) and 31 s (bands at 18 k-points) on 4 vCPUs (Intel Xeon).", "Its runs, timed or not, include those on the perfect crystal, and any on an element, but not those behind its hull of competing phases."]}}